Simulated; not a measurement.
{"subject": "Diffusion of one Rh adatom on two layers of pseudomorphic Cu on Rh(111)", "series": ["Adatoms on two layers of pseudomorphic Cu on Rh(111), in which the adatom changes", "Rh adatoms on Rh(111), with a pseudomorphic cap beneath them, in which the cap changes"], "substrate": "The cell has Cu₃₂Rh₄₈ and one adatom, in 10.69 × 10.69 Å at 60°, and is 24.1 Å high. It was cut from the fcc crystal (a = 3.780 Å in PBEsol), with close-packed rows along x, and its lowest 32 atoms are held. The added element's arrangement is a chosen model, begun on the sites that continue the metal's own stacking, and wasn't compared with others, such as mixed, clustered or misfitted ones. The clean slab was relaxed in each semilocal method, also from one random shake, which found nothing lower by over 0.02 eV. No other reconstruction was tried, whatever the real face does.", "method": {"PBEsol": "Plane-wave PAW in the DFT code, with a cutoff of 420 eV (the middle of a smooth one), 3 × 3 k-points centred on Γ, Gaussian smearing of 0.15 eV extrapolated to zero, and a dipole correction. Sites and saddles were run without spin, unless a test of each found a lower magnetic state. Each site and saddle is converged to 0.03 eV/Å on DFT's own forces, and each saddle's DFT curvature along its path is negative or nearly zero, unless a doubt says otherwise. Forces had an SCF tolerance of 1e-6 eV an atom, which is looser than the default. Each energy had the default, and the program's search for lower electronic states. In a magnetic slab that search keeps the order of the slab's moments.", "r²SCAN+rVV10": "Converged in the same way at its own lattice constant (+0.2%), with a cutoff of 450 eV. Its points began at PBEsol's, and it had no search of its own for other sites or paths.", "RPBE": "Converged in the same way at its own lattice constant (+1.9%), with a cutoff of 420 eV. PBEsol's points didn't give its barriers, so it had a search of its own, from those paths.", "search": "The learned potential PET-MAD-S v1.6.0, corrected to this case's 23 PBEsol points, proposed the structures. From 6 unlike places it found 3 sites and traced 3 paths between sites, and 6 exchanges with one surface atom, of which DFT followed the lowest if it came within about 0.6 eV of the hops. Every energy here is DFT's, but which sites a saddle joins, and the stability of each point in other directions, rest on that corrected potential.", "left_out": "The energies have no zero-point or thermal part, and no spin–orbit coupling. The cell is neutral, and the surface has no defects but those named."}, "known_errors": ["No measurement on a strained, capped, alloyed or partly covered metal was compared. Against 87 measured barriers on flat faces, mostly of metals, r²SCAN+rVV10's median error is 26% (0.08 eV), more often too high than too low, which misses our mark of 20%. Between cases that share an adatom or a substrate and differ by over 0.1 eV, it has the right order in 169 of 186 pairs, with a mean error of 47% of the mean difference. The measurements have errors too, and those of different laboratories sometimes differ severalfold. On the 67 that all three have, the median errors are 25% in r²SCAN+rVV10, 26% in PBEsol and 19% in RPBE.", "Against 26 measured adsorption energies of metal atoms, nearly all on metals, r²SCAN+rVV10's median error is 26% (0.53 eV; always guessing the measured median gives 15%), and it binds too strongly in 21. That misses our mark of 10%.", "A harder search from other starts, begun on another potential, was made for 24 random cases of this sort. It changed none of 31 barriers by over 0.03 eV, and 2 more had a value in only one of the searches. Rearranged structures are only met by chance, and it met one over 0.1 eV below the usual search's lowest in 1 of those cases. In one its lowest site was 1.6 eV (20%) higher.", "In 15 random cases on flat metals, two more layers with a finer k-mesh and more vacuum changed barriers by a mean of 0.01 eV (2% of their mean size) and at most 0.03 eV, and adsorption energies by a mean of 0.04 eV (1% or less of their mean size) and at most 0.14 eV. In 1 case the larger cell gave no barrier. In one more the two cells' lowest sites were unlike structures, 2.8 eV apart.", "In 11 random cases on flat metals, a wider cell changed barriers by a mean of 0.01 eV (3% of their mean size) and at most 0.07 eV, and adsorption energies by a mean of 0.04 eV (1% of their mean size) and at most 0.11 eV. In one more the two cells' lowest sites were unlike structures, 1.1 eV apart."], "meanings": "An adsorption energy is from the clean slab and the free atom, and is negative where the atom binds. A barrier for hopping is the highest saddle on the lowest route that was found from the adatom's lowest site to a copy of it, less that site's energy. A structure counts as rearranged, and not as a site, if an atom of the slab has left its place, or if the adatom lies over 2 Å below where it would touch the slab from above (by covalent radii). In an exchange the adatom takes a surface atom's place, and that atom becomes the adatom. Its barrier also counts from the lowest site.", "doubts": ["Some of these results are doubtful; see the notes after them."], "energies_eV": {"barrier for hopping, in the easiest direction": {"PBEsol": 0.111, "r²SCAN+rVV10": 0.118, "RPBE": 0.045}, "barrier for exchange with a surface atom": {"PBEsol": 0.258, "r²SCAN+rVV10": 0.255, "RPBE": 0.485}, "adsorption energy": {"PBEsol": -4.503, "r²SCAN+rVV10": -3.749, "RPBE": -3.15}, "energy after an exchange, from the adatom's lowest site": {"PBEsol": -1.093}}, "agreement_between_methods": ["The barrier for hopping spans 0.073 eV among these 3 methods, or 80% of their mean size.", "The adsorption energy spans 1.353 eV among these 3 methods, or 36% of their mean size.", "Of the easiest hop and exchange, the easiest hop is lower in PBEsol, r²SCAN+rVV10 and RPBE.", "They agree on the sign of each energy that more than one of them gives."], "rates_per_second": {"about": "At 25, 100, 250 and 400 °C, for crossing one copy of that saddle from the site that its barrier counts from, by transition-state theory with no tunnelling or recrossing. The prefactors haven't been checked against measurements, and an error of 0.1 eV in a barrier changes a rate 49-fold at 25 °C and 5.6-fold at 400 °C.", "hopping, in the easiest direction": {"prefactor": "6.2e12, 7.8e12, 1.1e13, 1.4e13 (assumed to be kT/h, so these rates may be tenfold off or more)", "note": "The barrier is under 3 kT from 25 °C in RPBE, and from 250 °C in PBEsol and r²SCAN+rVV10. The motion is then no longer by separate hops, and the rate is only a scale.", "PBEsol": "8.3e10, 2.5e11, 9.3e11, 2.1e12", "r²SCAN+rVV10": "6.3e10, 2.0e11, 8.0e11, 1.8e12", "RPBE": "1.1e12, 1.9e12, 4.0e12, 6.5e12", "fastest_over_slowest": "17, 9.7, 5, 3.5"}, "exchange with a surface atom": {"prefactor": "6.2e12, 7.8e12, 1.1e13, 1.4e13 (assumed to be kT/h, so these rates may be tenfold off or more)", "PBEsol": "2.7e8, 2.5e9, 3.6e10, 1.6e11", "r²SCAN+rVV10": "3.0e8, 2.8e9, 3.8e10, 1.7e11", "RPBE": "3.9e4, 2.2e6, 2.3e8, 3.3e9", "fastest_over_slowest": "7.7e3, 1.3e3, 1.6e2, 53"}}, "routes_in_PBEsol": {"barrier for hopping, in the easiest direction": "Routes of this height span the whole plane. On the corrected potential one of them has 3 moves, of 0.9, 1.5 and 0.9 Å, and advances by (1.3, 2.3) Å.", "barrier for exchange with a surface atom": "On the corrected potential the Cu atom that is pushed out ends 2.7 Å from where the adatom was."}, "sites_and_saddles_in_PBEsol": {"lowest site": {"place": "an hcp hollow (above an atom of the second layer)", "nearest_neighbours_A": "3 Cu at 2.31, 1 Cu at 2.71", "height_over_the_clean_slab's_outermost_atom_A": 1.04, "most_displaced_atom_of_the_slab": "Cu, by 0.52 Å", "adatom's_Bader_charge_e": -0.26, "adatom's_Hirshfeld_moment_muB": 0.0, "change_in_the_work_function_eV": -0.02, "atoms_around_the_adatom_A": "Rh 0.00 0.00 0.00; Cu 1.78 1.03 -1.06; Cu 0.00 -2.06 -1.06; Cu -1.78 1.03 -1.06; Cu 0.00 0.00 -2.71; Cu 2.57 -1.48 -1.01; Cu 0.00 2.97 -1.01; Cu -2.57 -1.48 -1.01; Cu 2.71 -0.02 -2.99; Cu 1.37 -2.34 -2.99; Cu 1.34 2.36 -2.99; Cu -1.34 2.36 -2.99; Cu -1.37 -2.34 -2.99; Cu -2.72 -0.02 -2.99"}, "saddle of the hop": {"energy_over_the_lowest_site_eV": 0.111, "place": "an fcc hollow (above no atom of the second layer)", "nearest_neighbours_A": "2 Cu at 2.36, 1 Cu at 2.38", "height_over_the_clean_slab's_outermost_atom_A": 1.62, "most_displaced_atom_of_the_slab": "Cu, by 0.20 Å", "adatom's_Bader_charge_e": -0.23, "adatom's_Hirshfeld_moment_muB": 0.0, "change_in_the_work_function_eV": -0.12, "adatom's_rough_share_of_the_motion_along_the_path": 0.43, "atoms_around_the_adatom_A": "Rh 0.00 0.00 0.00; Cu -0.07 1.70 -1.63; Cu 1.44 -0.92 -1.62; Cu -1.52 -0.89 -1.60; Cu 2.53 1.45 -1.56; Cu -2.67 1.47 -1.57; Cu -0.05 -3.07 -1.57; Cu 1.26 0.72 -3.53; Cu -1.38 0.73 -3.53; Cu -0.05 -1.57 -3.53"}, "saddle of the exchange": {"energy_over_the_lowest_site_eV": 0.258, "nearest_neighbours_A": "1 Cu at 2.25, 1 Cu at 2.33, 1 Cu at 2.34, 1 Cu at 2.43", "height_over_the_clean_slab's_outermost_atom_A": 0.43, "most_displaced_atom_of_the_slab": "Cu, by 1.30 Å, with its neighbours 2 Cu at 2.19, 1 Rh at 2.25, 2 Cu at 2.44, 1 Cu at 2.59 Å", "adatom's_Bader_charge_e": -0.31, "adatom's_Hirshfeld_moment_muB": 0.0, "change_in_the_work_function_eV": 0.13, "adatom's_rough_share_of_the_motion_along_the_path": 0.45, "atoms_around_the_adatom_A": "Rh 0.00 0.00 0.00; Cu 0.00 -2.22 -0.34; Cu -1.69 1.56 -0.42; Cu 1.69 1.56 -0.42; Cu 0.00 0.70 -2.32; Cu -2.61 -0.91 -0.36; Cu 2.61 -0.91 -0.36; Cu -1.33 -1.68 -2.31; Cu 1.33 -1.68 -2.31; Cu 2.71 0.59 -2.36; Cu -2.71 0.59 -2.36; Cu 0.00 3.64 -0.44; Cu 1.81 -3.45 -0.35; Cu -1.81 -3.45 -0.35; Cu 1.34 2.93 -2.38; Cu -1.34 2.93 -2.39"}, "end of the exchange": {"energy_over_the_lowest_site_eV": -1.093, "nearest_neighbours_A": "1 Cu at 2.42, 2 Cu at 2.52, 1 Cu at 2.53, 2 Cu at 2.62, 2 Cu at 2.65, 2 Cu at 2.74", "height_over_the_clean_slab's_outermost_atom_A": 0.05, "most_displaced_atom_of_the_slab": "Cu, by 2.43 Å, with its neighbours 2 Cu at 2.37, 1 Rh at 2.42 Å", "place": "in the place of the atom that it pushed out", "adatom's_Bader_charge_e": -0.37, "adatom's_Hirshfeld_moment_muB": 0.0, "change_in_the_work_function_eV": -0.14, "atoms_around_the_adatom_A": "Rh 0.00 0.00 0.00; Cu 1.42 -0.82 1.77; Cu -1.32 -0.80 -1.99; Cu 0.03 1.55 -1.99; Cu 1.37 -0.79 -1.97; Cu -2.62 -0.02 -0.02; Cu -1.29 2.28 -0.02; Cu -1.29 -2.31 -0.01; Cu 1.36 2.27 -0.01; Cu 2.74 0.01 -0.02; Cu 1.36 -2.38 -0.02; Cu -2.63 1.52 -1.96; Cu 0.03 -3.10 -1.96; Cu 2.70 1.52 -1.96"}, "other site 1": {"energy_over_the_lowest_site_eV": 0.071, "place": "a bridge", "nearest_neighbours_A": "2 Cu at 2.33, 1 Cu at 2.56, 1 Cu at 2.61", "height_over_the_clean_slab's_outermost_atom_A": 1.59, "most_displaced_atom_of_the_slab": "Cu, by 0.33 Å", "adatom's_Bader_charge_e": -0.25, "adatom's_Hirshfeld_moment_muB": 0.0, "change_in_the_work_function_eV": -0.13, "atoms_around_the_adatom_A": "Rh 0.00 0.00 0.00; Cu 0.75 -1.48 -1.63; Cu -0.91 1.39 -1.63; Cu 1.82 1.05 -1.47; Cu -1.86 -1.07 -1.49; Cu 0.56 0.32 -3.47; Cu 0.61 3.48 -1.58; Cu 3.32 -1.21 -1.58; Cu -3.44 1.14 -1.58; Cu -0.73 -3.55 -1.58; Cu -0.72 -1.98 -3.51; Cu -2.08 0.37 -3.51"}}, "in_the_other_searches": {"RPBE": {"lowest site": {"place": "a bridge", "nearest_neighbours_A": "2 Cu at 2.39, 2 Cu at 2.66", "size_of_the_adatom's_moment_muB": 0.0}, "saddle of the easiest hop": {"place": "an hcp hollow (above an atom of the second layer)", "nearest_neighbours_A": "2 Cu at 2.41, 1 Cu at 2.43", "size_of_the_adatom's_moment_muB": 0.0}}}, "clean_surface": {"work_function_eV": {"PBEsol": 4.66, "r²SCAN+rVV10": 4.6, "RPBE": 4.34}, "top_layer's_d_band_centre_from_the_Fermi_level_eV": {"PBEsol": {"Cu": -2.29}}, "largest_Hirshfeld_moment_of_an_atom_muB": {"PBEsol": 0.0, "r²SCAN+rVV10": 0.44, "RPBE": 0.0}}, "free_atom": {"moment_muB": {"PBEsol": 3.0, "r²SCAN+rVV10": 3.0, "RPBE": 3.0}}, "notes_on_the_results": {"doubts": ["For the lowest site, saddle of the hop, saddle of the exchange and other site 1, the program warned in r²SCAN+rVV10 that it couldn't confirm the electronic state as the lowest.", "For the saddle of the exchange and clean slab, the program warned in RPBE that it couldn't rule out a lower magnetic state.", "The clean slab is magnetic in r²SCAN+rVV10 (up to 0.44 μB on an atom), but not in PBEsol and RPBE. That magnetism may be an error of the functional, which its values then carry."]}, "run_times": ["r²SCAN+rVV10 relaxation of a bulk metal in the DFT code (1 atoms): 9 s on 8 vCPUs (AMD EPYC).", "r²SCAN+rVV10 relaxation of a clean slab (80 atoms): 2,062 s on 16 vCPUs (Intel Xeon).", "PBEsol relaxation of a bulk metal in the DFT code (1 atoms): 8 s on 8 vCPUs (AMD EPYC).", "PBEsol relaxation of a clean slab, 2 runs (80 atoms): 46 to 319 s each on 16 vCPUs (AMD EPYC).", "search for sites and paths on the learned potential PET-MAD-S v1.6.0 (81 atoms): 243 s on 8 vCPUs (Intel Xeon).", "PBEsol single points that steer the search in the DFT code, 5 runs (81 atoms): 106 to 274 s each on 16 vCPUs (AMD EPYC, Intel Xeon).", "search for sites and paths on the learned potential PET-MAD-S v1.6.0, corrected to the DFT points so far, 12 runs (81 atoms): 386 to 762 s each on 8 vCPUs (AMD EPYC, Intel Xeon).", "PBEsol points that settle a minimum, and its search for lower states, in the DFT code, 4 runs (81 atoms): 275 to 414 s each on 16 vCPUs (AMD EPYC, Intel Xeon).", "PBEsol points that settle a saddle, and its search for lower states, in the DFT code, 3 runs (81 atoms): 525 to 842 s each on 16 vCPUs (Intel Xeon).", "PBEsol single point of a clean slab, with the search for lower states, in the DFT code (80 atoms): 616 s on 16 vCPUs (Intel Xeon).", "PBEsol states of a free atom in the DFT code (1 atoms): 15 s on 8 vCPUs (AMD EPYC).", "r²SCAN+rVV10 single point of a clean slab, with the search for lower states, in the DFT code (80 atoms): 842 s on 16 vCPUs (Intel Xeon).", "r²SCAN+rVV10 states of a free atom in the DFT code (1 atoms): 35 s on 8 vCPUs (AMD EPYC).", "r²SCAN+rVV10 points that settle a minimum, and its search for lower states, in the DFT code, 2 runs (81 atoms): 1,211 to 6,862 s each on 16 vCPUs (Intel Xeon).", "r²SCAN+rVV10 points that settle a saddle, and its search for lower states, in the DFT code, 3 runs (81 atoms): 1,317 to 5,137 s each on 16 vCPUs (Intel Xeon).", "RPBE relaxation of a bulk metal in the DFT code (1 atoms): 8 s on 8 vCPUs (AMD EPYC).", "RPBE relaxation of a clean slab, 2 runs (80 atoms): 97 to 1,158 s each on 16 vCPUs (AMD EPYC, Intel Xeon).", "RPBE single point of a clean slab, with the search for lower states, in the DFT code (80 atoms): 799 s on 16 vCPUs (AMD EPYC).", "RPBE states of a free atom in the DFT code (1 atoms): 13 s on 8 vCPUs (AMD EPYC).", "RPBE points that settle a minimum, and its search for lower states, in the DFT code, 4 runs (81 atoms): 696 to 1,434 s each on 16 vCPUs (AMD EPYC, Intel Xeon).", "RPBE points that settle a saddle, and its search for lower states, in the DFT code, 8 runs (81 atoms): 141 to 2,206 s each on 16 vCPUs (AMD EPYC, AMD EPYC 9755, Intel Xeon, Intel Xeon 6975P-C).", "RPBE single points that steer the search in the DFT code, 3 runs (81 atoms): 85 to 128 s each on 16 vCPUs (AMD EPYC, Intel Xeon)."]}